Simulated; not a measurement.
{"material": "Hf0.5Zr0.5O2 with Al on 6.25% of the cation sites and F on 3.12% of the anion sites, stress-free", "wanted": "its permittivity, stiffness and piezoelectric constants", "series": ["Hf0.5Zr0.5O2 with n Al on cation sites and n F on anion sites, in a cell of 32 formula units, stress-free: the number n changes", "Fluorite oxides with 2 Al on cation sites and 2 F on anion sites, in a cell of 32 formula units, stress-free: the host changes", "Hf0.5Zr0.5O2 with 2 X on cation sites and 2 F on anion sites, in a cell of 32 formula units, stress-free: the element X changes", "Hf0.5Zr0.5O2 with 2 Al on cation sites and 2 X on anion sites, in a cell of 32 formula units, stress-free: the element X changes"], "method": "Plane-wave PAW DFT in our DFT code, at 0 K, in a neutral periodic cell of 32 formula units, Hf15Zr15Al2O62F2, with a smooth cutoff centred at 570 eV (510 in HSE06). Structures were searched with the learned potential PET-MAD, and relaxed on the forces of r²SCAN+rVV10. The cations are in one fixed quasi-random arrangement. Vacancies and guest anions are on the lowest sites that a search of each stress-free phase found. The search for the tetragonal phase leans against forms in which Hf and Zr lose their eighth bond, so such a form can lie lower. The cell's edges are relaxed and its angles held, but for the monoclinic one. Values in r²SCAN, PBEsol, LDA and HSE06 are each relaxed again in that functional, on its own lattice. Gaps are between the last filled and the first empty level on four k-points that include Γ, after a search for lower electronic states. Optical permittivities and Born charges are by perturbation theory, on k-points that our DFT code refines. The ions' harmonic response, the stiffness and the Berry phases are by finite differences on the k-point (¼, ¼, ¼), and in HSE06 on those four points.", "definitions": "Permittivities are relative and at fixed strain, stiffnesses are at fixed field, and piezoelectric constants are the proper ones. All are those of one domain, with no part from moving walls, hopping defects or a change of phase. Axes 1, 2 and 3 are x, y and z, which lie along or near each cell's a, b and c. In the polar phase a is the long axis, and c points along the polarisation as counted from the fluorite structure. The tetragonal phase has a cell like the fluorite's, and its fourfold axis is that of its largest shift, which is usually a. d33f is along c, with the plane across it clamped. A mean is a third of the trace. The effective polar frequency is that at which one vibration with all the Born charges' strength would give the ions' part of the permittivity. The shifts are means along axis 3, for a field or a strain along it, and linearity is tested only there. Coordinations are Hoppe's effective ones.", "known_errors": ["Mean errors of r²SCAN+rVV10 against measurements at room temperature, with marks that were set beforehand: monoclinic and polar fluorites' static permittivity, 17% on 4 values (mark 25%); bulk yttria-stabilised zirconia's static permittivity, 21% on 4 values (mark 20%) and 44% on 1 change with doping, which misses; doped tetragonal and cubic films' static permittivity, 41% on 6 values (mark 25%), which misses; yttria-stabilised zirconia's optical permittivity, 9% on 1 value (mark 10%).", "For HfO2 and its alloys alone, the sizes were off by these amounts: static permittivity −31 to +145% (8 values).", "For ZrO2 and its alloys alone, the sizes were off by these amounts: static permittivity −11 to +27% (6 values); optical permittivity +9% (1 value).", "Laboratories differ by up to about half on these permittivities. Stiffnesses, piezoelectric constants, strained films and uncompensated vacancies weren't checked against measurements.", "Against denser k-meshes, in one or two doped cells, the semilocal permittivities, stiffnesses and e33 moved by 0.2% at most, and the shears' e by under 2%, but the one k-point splits tetragonal HfO2's two equal principal values by up to 6%.", "In 16 polar cells VASP, along our DFT code's patterns of shifts, differed on average by 2.9% in the ions' part of ε33, 3.7% in e33 and 0.6% in C33.", "In 3 doped hafnias, the standard deviation between two or three quasi-random arrangements was 0 to 2% in the monoclinic phase's mean static permittivity, 1 to 5% in the polar one's, 18 to 39% in the tetragonal one's and 7 to 43% in e33.", "In 5 doped zirconias, the standard deviation between two or three quasi-random arrangements was 0 to 1% in the monoclinic phase's mean static permittivity, 1 to 10% in the polar one's, 2 to 7% in the tetragonal one's and 3 to 32% in e33."], "doubts": ["Some of these results are doubtful; see the notes after them."], "phases": {"polar orthorhombic (Pca2₁)": {"mean_static_permittivity": {"r²SCAN+rVV10": 22.6, "r²SCAN": 23.5, "PBEsol": 23.9, "LDA": 22.4, "HSE06": 22.8}, "static_permittivity_11_22_33": {"r²SCAN+rVV10": [19.0, 24.2, 24.7], "r²SCAN": [19.4, 25.4, 25.8], "PBEsol": [20.2, 25.9, 25.5], "LDA": [19.1, 24.2, 23.8], "HSE06": [18.9, 24.5, 25.1]}, "mean_optical_permittivity": {"r²SCAN+rVV10": 4.73, "r²SCAN": 4.71, "PBEsol": 5.14, "LDA": 5.15, "HSE06": 4.41}, "e33_C_per_m2": {"r²SCAN+rVV10": -1.52, "r²SCAN": -1.44, "PBEsol": -1.43, "LDA": -1.58, "HSE06": -1.44}, "e31_C_per_m2": {"r²SCAN+rVV10": -2.11, "r²SCAN": -2.44, "PBEsol": -2.02, "LDA": -1.63, "HSE06": -2.55}, "e32_C_per_m2": {"r²SCAN+rVV10": -1.73, "r²SCAN": -1.73, "PBEsol": -1.67, "LDA": -1.63, "HSE06": -1.69}, "e15_C_per_m2": {"r²SCAN+rVV10": -0.39, "r²SCAN": -0.48, "PBEsol": -0.38, "LDA": -0.28, "HSE06": -0.52}, "e24_C_per_m2": {"r²SCAN+rVV10": 0.6, "r²SCAN": 0.57, "PBEsol": 0.64, "LDA": 0.68, "HSE06": 0.45}, "d33_pm_per_V": {"r²SCAN+rVV10": -1.9, "r²SCAN": -1.5, "PBEsol": -1.8, "LDA": -2.5, "HSE06": -1.6}, "d31_pm_per_V": {"r²SCAN+rVV10": -4.8, "r²SCAN": -6.8, "PBEsol": -4.8, "LDA": -2.7, "HSE06": -7.6}, "d32_pm_per_V": {"r²SCAN+rVV10": -2.2, "r²SCAN": -1.8, "PBEsol": -2.2, "LDA": -2.3, "HSE06": -1.5}, "d15_pm_per_V": {"r²SCAN+rVV10": -4.9, "r²SCAN": -6.7, "PBEsol": -5.1, "LDA": -3.3, "HSE06": -7.6}, "d24_pm_per_V": {"r²SCAN+rVV10": 6.9, "r²SCAN": 6.7, "PBEsol": 8.0, "LDA": 7.9, "HSE06": 5.2}, "d33f_pm_per_V": {"r²SCAN+rVV10": -3.9, "r²SCAN": -3.7, "PBEsol": -3.85, "LDA": -4.07, "HSE06": -3.65}, "C11_C22_C33_GPa": {"r²SCAN+rVV10": [339, 390, 388], "r²SCAN": [310, 388, 387], "PBEsol": [328, 373, 372], "LDA": [372, 393, 387], "HSE06": [298, 395, 393]}, "C23_C13_C12_GPa": {"r²SCAN+rVV10": [131, 98, 130], "r²SCAN": [130, 88, 120], "PBEsol": [128, 99, 128], "LDA": [136, 116, 148], "HSE06": [131, 81, 116]}, "C44_C55_C66_GPa": {"r²SCAN+rVV10": [86, 80, 116], "r²SCAN": [84, 72, 109], "PBEsol": [80, 75, 110], "LDA": [85, 85, 120], "HSE06": [86, 69, 109]}, "Hill_bulk_and_shear_moduli_GPa": {"r²SCAN+rVV10": [203, 105], "r²SCAN": [194, 100], "PBEsol": [197, 99], "LDA": [217, 106], "HSE06": [191, 100]}, "gap_eV": {"r²SCAN+rVV10": 4.61, "r²SCAN": 4.62, "PBEsol": 4.07, "LDA": 4.08, "HSE06": 5.8}, "lattice_constants_A": {"r²SCAN+rVV10": [5.261, 5.016, 5.057], "r²SCAN": [5.281, 5.027, 5.071], "PBEsol": [5.252, 5.012, 5.051], "LDA": [5.201, 4.975, 5.008], "HSE06": [5.274, 5.021, 5.066]}, "what_explains_them_in_r²SCAN+rVV10": {"volume_per_cation_site_A3": 33.36, "density_g_per_cm3": 7.98, "by_element": {"Al": {"coordination": 5.9, "bond_A": 1.946, "bader_charge_e": 2.6, "mean_born_charge_e": 3.39, "shift_against_O_pm_per_MV_per_cm": 0.49, "shift_against_O_pm_per_percent_of_strain": -1.02}, "Hf": {"coordination": 6.6, "bond_A": 2.122, "bader_charge_e": 2.73, "mean_born_charge_e": 5.19, "shift_against_O_pm_per_MV_per_cm": 0.82, "shift_against_O_pm_per_percent_of_strain": -1.07}, "Zr": {"coordination": 6.6, "bond_A": 2.138, "bader_charge_e": 2.69, "mean_born_charge_e": 5.28, "shift_against_O_pm_per_MV_per_cm": 0.87, "shift_against_O_pm_per_percent_of_strain": -1.15}, "O": {"coordination": 3.3, "bond_A": 2.115, "bader_charge_e": -1.37, "mean_born_charge_e": -2.59}, "F": {"coordination": 1.9, "bond_A": 2.087, "bader_charge_e": -0.87, "mean_born_charge_e": -1.48, "shift_against_O_pm_per_MV_per_cm": -0.49, "shift_against_O_pm_per_percent_of_strain": -0.73}}, "largest_shear_stress_that_the_held_shape_leaves_GPa": 0.6, "anions'_mean_polar_shift_A": 0.253, "vacancies'_and_guest_anions'_sites": [{"what": "F", "bonded_sites": ["Al", "Hf", "Zr"], "nearest_dopant_A": 2.0}, {"what": "F", "bonded_sites": ["Al", "Hf", "Zr"], "nearest_dopant_A": 2.0}], "effective_polar_frequency_per_cm": 306, "ions'_part_of_the_permittivity_33": {"linear": 20.1, "between fields of ±1 MV/cm": 20.1}, "with_the_ions_clamped": {"e33_C_per_m2": 0.56, "C33_GPa": 438}, "ions'_part_of_e33_C_per_m2": {"linear": -2.08, "between strains of ±0.5%": -2.08}}}, "tetragonal (P4₂/nmc)": {"mean_static_permittivity": {"r²SCAN+rVV10": 45.0, "r²SCAN": 30.3, "PBEsol": 48.2, "LDA": 39.1, "HSE06": 43.8}, "static_permittivity's_principal_values": {"r²SCAN+rVV10": [18.4, 54.8, 61.8], "r²SCAN": [18.7, 34.7, 37.5], "PBEsol": [19.6, 58.3, 66.7], "LDA": [19.7, 45.9, 51.8], "HSE06": [18.6, 51.1, 61.6]}, "mean_optical_permittivity": {"r²SCAN+rVV10": 4.76, "r²SCAN": 4.7, "PBEsol": 5.17, "LDA": 5.2, "HSE06": 4.43}, "Hill_bulk_and_shear_moduli_GPa": {"r²SCAN+rVV10": [178, 50]}, "gap_eV": {"r²SCAN+rVV10": 4.67, "r²SCAN": 4.6, "PBEsol": 4.16, "LDA": 4.14, "HSE06": 5.89}, "lattice_constants_A": {"r²SCAN+rVV10": [5.2, 5.056, 5.048], "r²SCAN": [5.229, 5.071, 5.072], "PBEsol": [5.186, 5.05, 5.043], "LDA": [5.12, 5.009, 5.005], "HSE06": [5.212, 5.064, 5.053]}, "share_of_Hf_and_Zr_with_eight_bonds_of_those_that_vacancies_allow": {"r²SCAN+rVV10": 0.8, "r²SCAN": 0.47, "PBEsol": 0.8, "LDA": 0.83, "HSE06": 0.73}, "what_explains_them_in_r²SCAN+rVV10": {"volume_per_cation_site_A3": 33.18, "density_g_per_cm3": 8.023, "by_element": {"Al": {"coordination": 4.6, "bond_A": 1.86, "bader_charge_e": 2.6, "mean_born_charge_e": 3.25, "shift_against_O_pm_per_MV_per_cm": 1.47}, "Hf": {"coordination": 6.5, "bond_A": 2.129, "bader_charge_e": 2.74, "mean_born_charge_e": 5.24, "shift_against_O_pm_per_MV_per_cm": 2.54}, "Zr": {"coordination": 6.5, "bond_A": 2.139, "bader_charge_e": 2.69, "mean_born_charge_e": 5.31, "shift_against_O_pm_per_MV_per_cm": 2.25}, "O": {"coordination": 3.2, "bond_A": 2.111, "bader_charge_e": -1.37, "mean_born_charge_e": -2.61}, "F": {"coordination": 1.9, "bond_A": 2.069, "bader_charge_e": -0.84, "mean_born_charge_e": -1.51, "shift_against_O_pm_per_MV_per_cm": -0.66}}, "largest_shear_stress_that_the_held_shape_leaves_GPa": 0.2, "anions'_mean_tetragonal_shift_along_a_b_c_A": [0.3, 0.0, 0.05], "vacancies'_and_guest_anions'_sites": [{"what": "F", "bonded_sites": ["Al", "Hf", "Hf", "Zr"], "nearest_dopant_A": 2.1}, {"what": "F", "bonded_sites": ["Hf", "Hf", "Zr", "Zr"], "nearest_dopant_A": 4.0}], "effective_polar_frequency_per_cm": 204, "ions'_part_of_the_permittivity_33": {"linear": 56.0, "between fields of ±1 MV/cm": 55.9}}}, "monoclinic (P2₁/c)": {"mean_static_permittivity": {"r²SCAN+rVV10": 18.1, "r²SCAN": 18.5, "PBEsol": 19.0, "LDA": 18.0, "HSE06": 17.9}, "static_permittivity's_principal_values": {"r²SCAN+rVV10": [15.1, 19.3, 19.9], "r²SCAN": [15.5, 19.8, 20.3], "PBEsol": [15.8, 20.2, 20.9], "LDA": [14.9, 19.2, 19.9], "HSE06": [15.2, 19.1, 19.5]}, "mean_optical_permittivity": {"r²SCAN+rVV10": 4.57, "r²SCAN": 4.55, "PBEsol": 4.96, "LDA": 4.97, "HSE06": 4.26}, "Hill_bulk_and_shear_moduli_GPa": {"r²SCAN+rVV10": [206, 89]}, "gap_eV": {"r²SCAN+rVV10": 4.35, "r²SCAN": 4.39, "PBEsol": 3.79, "LDA": 3.76, "HSE06": 5.54}, "lattice_constants_A": {"r²SCAN+rVV10": [5.312, 5.106, 5.151], "r²SCAN": [5.334, 5.124, 5.154], "PBEsol": [5.302, 5.103, 5.15], "LDA": [5.248, 5.059, 5.117], "HSE06": [5.326, 5.125, 5.144]}, "what_explains_them_in_r²SCAN+rVV10": {"angles_deg": [90.0, 90.0, 99.0], "volume_per_cation_site_A3": 34.5, "density_g_per_cm3": 7.716, "by_element": {"Al": {"coordination": 5.4, "bond_A": 1.932, "bader_charge_e": 2.6, "mean_born_charge_e": 3.39, "shift_against_O_pm_per_MV_per_cm": 0.89}, "Hf": {"coordination": 6.6, "bond_A": 2.122, "bader_charge_e": 2.72, "mean_born_charge_e": 5.12, "shift_against_O_pm_per_MV_per_cm": 0.53}, "Zr": {"coordination": 6.6, "bond_A": 2.131, "bader_charge_e": 2.68, "mean_born_charge_e": 5.21, "shift_against_O_pm_per_MV_per_cm": 0.53}, "O": {"coordination": 3.3, "bond_A": 2.112, "bader_charge_e": -1.36, "mean_born_charge_e": -2.56}, "F": {"coordination": 2.9, "bond_A": 2.227, "bader_charge_e": -0.85, "mean_born_charge_e": -1.48, "shift_against_O_pm_per_MV_per_cm": -0.62}}, "vacancies'_and_guest_anions'_sites": [{"what": "F", "bonded_sites": ["Al", "Hf", "Zr"], "nearest_dopant_A": 2.0}, {"what": "F", "bonded_sites": ["Al", "Hf", "Zr"], "nearest_dopant_A": 2.0}], "effective_polar_frequency_per_cm": 346, "ions'_part_of_the_permittivity_33": {"linear": 14.7, "between fields of ±1 MV/cm": 14.7}}}}, "changes": {"from": "Hf0.5Zr0.5O2, stress-free", "the polar phase's mean static permittivity": {"r²SCAN+rVV10": -0.3, "r²SCAN": -0.1, "PBEsol": -0.3, "LDA": -0.3, "HSE06": 0.1, "methods_agree_on_the_sign": "too close to tell"}, "the polar phase's e33, in C/m²": {"r²SCAN+rVV10": 0.0, "r²SCAN": -0.07, "PBEsol": 0.01, "LDA": 0.03, "HSE06": -0.09, "methods_agree_on_the_sign": "no"}, "the polar phase's d33 with its plane clamped, in pm/V": {"r²SCAN+rVV10": -0.02, "r²SCAN": -0.22, "PBEsol": -0.03, "LDA": 0.09, "HSE06": -0.33, "methods_agree_on_the_sign": "no"}, "the tetragonal phase's mean static permittivity": {"r²SCAN+rVV10": -15.2, "r²SCAN": -47.0, "PBEsol": -15.2, "LDA": -7.1, "HSE06": -19.1, "methods_agree_on_the_sign": "yes"}, "the monoclinic phase's mean static permittivity": {"r²SCAN+rVV10": -0.4, "r²SCAN": -0.3, "PBEsol": -0.4, "LDA": -0.5, "HSE06": -0.2, "methods_agree_on_the_sign": "too close to tell"}}, "r²SCAN+rVV10_structure_of_the_polar_phase": {"cell_A": [[10.521, 0.0, 0.0], [0.0, 10.032, 0.0], [0.0, 0.0, 10.113]], "fractional_positions": {"Al": "0.9578 0.9885 0.9786; 0.7905 0.4889 0.7269", "Hf": "0.9838 0.9899 0.5021; 0.0185 0.7620 0.2481; 0.9881 0.4969 0.4990; 0.0113 0.2565 0.7487; 0.7359 0.7580 0.4988; 0.7360 0.2641 0.5083; 0.5067 0.7551 0.7443; 0.5176 0.7569 0.2516; 0.4837 0.4895 0.0051; 0.4858 0.4925 0.5040; 0.5161 0.2609 0.7532; 0.2691 0.9884 0.2527; 0.2321 0.7585 0.0044; 0.2324 0.7598 0.5031; 0.2391 0.2554 0.9964", "Zr": "0.0123 0.7607 0.7571; 0.9788 0.4901 0.9942; 0.0140 0.2589 0.2565; 0.7624 0.9919 0.7479; 0.7707 0.9962 0.2455; 0.7392 0.7579 0.0070; 0.7678 0.4909 0.2543; 0.7337 0.2597 0.9982; 0.4876 0.9898 0.9990; 0.4863 0.9923 0.5019; 0.5191 0.2581 0.2557; 0.2601 0.9921 0.7572; 0.2624 0.4935 0.7507; 0.2647 0.4900 0.2504; 0.2362 0.2561 0.5010", "O": "0.8588 0.8584 0.8738; 0.8830 0.8542 0.6229; 0.8669 0.8550 0.3716; 0.8970 0.8607 0.1159; 0.9248 0.5897 0.8147; 0.8178 0.5901 0.5705; 0.9359 0.5908 0.3217; 0.8168 0.5894 0.0745; 0.8513 0.3626 0.8645; 0.8892 0.3624 0.6237; 0.8689 0.3536 0.3765; 0.8872 0.3506 0.1215; 0.9313 0.0913 0.8250; 0.8193 0.0938 0.5743; 0.9370 0.0887 0.3231; 0.8224 0.0863 0.0627; 0.6113 0.8716 0.8738; 0.6331 0.8919 0.6251; 0.6162 0.8932 0.3749; 0.6415 0.8889 0.1259; 0.5684 0.6606 0.5707; 0.6850 0.6592 0.3214; 0.5701 0.6562 0.0712; 0.5978 0.3757 0.8923; 0.6479 0.3981 0.6445; 0.6190 0.3947 0.3863; 0.6359 0.3930 0.1332; 0.6753 0.1489 0.8265; 0.5696 0.1632 0.5726; 0.6885 0.1610 0.3260; 0.5707 0.1509 0.0819; 0.3591 0.8540 0.8758; 0.3820 0.8556 0.6274; 0.3672 0.8522 0.3770; 0.3935 0.8564 0.1255; 0.4358 0.5894 0.8243; 0.3209 0.5941 0.5751; 0.4358 0.5878 0.3222; 0.3155 0.5890 0.0736; 0.3572 0.3576 0.8758; 0.3884 0.3577 0.6271; 0.3669 0.3568 0.3776; 0.3865 0.3511 0.1253; 0.4304 0.0915 0.8244; 0.3167 0.0891 0.5741; 0.4342 0.0902 0.3250; 0.3139 0.0871 0.0709; 0.1000 0.8975 0.8944; 0.1316 0.8946 0.6326; 0.1169 0.8944 0.3826; 0.1511 0.8758 0.1420; 0.1794 0.6608 0.8249; 0.0700 0.6596 0.5759; 0.1830 0.6555 0.3287; 0.0674 0.6498 0.0743; 0.1087 0.3895 0.8744; 0.1368 0.3933 0.6242; 0.1157 0.3932 0.3753; 0.1354 0.3741 0.1237; 0.1800 0.1611 0.8215; 0.0661 0.1587 0.5711; 0.1833 0.1580 0.3177", "F": "0.6891 0.6288 0.8119; 0.0606 0.1281 0.0632"}}, "notes_on_the_results": {"doubts": ["In r²SCAN and HSE06 the tetragonal cell has distorted with the cell's own period, and only 47 to 73% of the Hf and Zr that could have eight bonds keep them. That can halve its permittivity."]}, "run_times": ["one phase's search with PET-MAD, and its r²SCAN+rVV10 relaxations in our DFT code, 6 runs (96 atoms): 701 to 5,603 s each on 8 vCPUs (AMD EPYC, Intel Xeon).", "r²SCAN+rVV10 relaxations and responses to fields and strains, for 3 phases, in our DFT code (96 atoms): 6,824 s on 16 vCPUs (Intel Xeon).", "the phases relaxed again in r²SCAN, in our DFT code, with steps from PET-MAD (96 atoms): 1,013 s on 8 vCPUs (Intel Xeon).", "r²SCAN relaxations and responses to fields and strains, for 3 phases, in our DFT code (96 atoms): 1,572 s on 16 vCPUs (AMD EPYC).", "the phases relaxed again in PBEsol, in our DFT code, with steps from PET-MAD (96 atoms): 89 s on 8 vCPUs (AMD EPYC).", "PBEsol relaxations and responses to fields and strains, for 3 phases, in our DFT code (96 atoms): 1,007 s on 16 vCPUs (AMD EPYC).", "the phases relaxed again in LDA, in our DFT code, with steps from PET-MAD (96 atoms): 221 s on 8 vCPUs (Intel Xeon).", "LDA relaxations and responses to fields and strains, for 3 phases, in our DFT code (96 atoms): 2,111 s on 16 vCPUs (Intel Xeon).", "HSE06 relaxations and responses to fields and strains, for 3 phases, in our DFT code (96 atoms): 451 s on one H100."]}